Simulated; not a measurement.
{"formula": "Mg5Au3", "space_group": "I4/mcm", "property": "orbital make-up of the electronic states", "method": {"name": "r²SCAN, with Löwdin's projections of the states", "program": "our DFT code", "known_error": "In our tests on 61 crystals, our DFT code and VASP agreed within 0.05 eV on a centre and 1 point on a share nine times in ten, but another choice of orbitals often changes a share by 10 to 60% of itself, and typically moves a centre by 0.1 eV, or by 0.3 for an early metal's d and 0.7 for a metal's p."}, "notes": ["Our DFT code projects the states on free atoms' orbitals, made orthogonal by Löwdin's method, and our own script averages over energy, so counts and shares are approximate.", "A shell's centre is the mean energy of the middle 80% of its filled states, over all its element's atoms, and its marks are the means around their 10% and 90% points. Its count includes its share of the bonds, so a formally empty shell has one too.", "Energies are from the Fermi level, and states are counted down to −12 eV. A shell may have gaps between its marks, so its centre is a mean and needn't be a level. Weight in a distant band can pull a mark far out, and the centre too.", "Densities of states are of both spins, and are converged to about 5%, except beside narrow peaks and in dips. Those at the Fermi level are averaged over about 0.1 eV, so beside a steep edge they take in its tail.", "These states are calculated without spin–orbit coupling, which would split Au 5d."], "caution": "Some of these results are doubtful; see the notes after them.", "structure": {"cell": {"a": 10.586, "c": 5.344}, "sites": [["Mg", "4b", 0, 0.5, 0.25], ["Mg", "16k", 0.0806, 0.2204, 0], ["Au", "4a", 0, 0, 0.25], ["Au", "8h", 0.1615, 0.6615, 0]], "relaxed_in": "r²SCAN", "starting_structure": "a calculated one from the Alexandria database"}, "values": {"filled_shells": {"Au 5d": {"electrons_per_atom": 9.8, "centre_eV": -5.19, "lower_mark_eV": -6.2, "upper_mark_eV": -4.4}}, "states_at_the_fermi_level_per_eV_per_atom": 0.18, "mean_states_per_eV_per_atom_in_ranges_from_the_fermi_level": {"−1.5 to 0 eV": 0.3, "−0.3 to 0 eV": 0.22, "0 to 0.3 eV": 0.22, "0 to 1.5 eV": 0.27}, "shares_at_the_fermi_level_percent": {"Au 5d": 4, "the rest": 96}, "states_at_the_fermi_level_per_eV_per_atom_of_its_element": {"Au 5d": 0.021}}, "ground_state": {"method": "r²SCAN", "program": "our DFT code", "energy_above_hull_meV_per_atom": 0, "magnetic_order": "none"}, "notes_on_the_results": {"notes": ["Within 1.5 eV of the Fermi level the density of states, per eV and atom and averaged over about 0.1 eV, is highest (0.36) at −0.60 eV. Within 1.5 eV of the Fermi level it is lowest (0.18) at the Fermi level.", "The rest of the states lies in shells that aren't named, such as most elements' outer s, or in no orbital, as between the atoms. At the Fermi level it is so large that the named shells are a poor description. Most metals' empty p shells aren't projected on, so their neighbours' counts and shares take in part of that weight.", "The remaining notes are on the crystal's structure and ground state.", "Learned potentials relaxed some other structures of this formula and put them higher, and DFT didn't calculate them, so one may still be lower."]}, "run_times": {"this_property": ["Our DFT code, r²SCAN single point with density of states (16 atoms, 8×8×8 k-mesh, 14×14×14 k-mesh for the density of states): 56 s on 16 vCPUs (AMD EPYC)."]}}